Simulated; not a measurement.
{"formula": "Sr5Co3F19", "space_group": "Cm", "property": "a calculation that gave no result", "of": {"calculation": "the dielectric response"}, "method": {"name": "the dielectric response, for the crystal as relaxed in r²SCAN+U (U = 2.3 eV on Co)", "program": "dft"}, "notes": ["Perturbation theory here doesn't take r²SCAN+U with spin. So this calculation moves atoms for the vibrations and the Born charges, and takes the electronic permittivity from HSE06, or failing that from PBEsol. It also repeats the whole in PBEsol, for comparison.", "The remaining notes are on the crystal's structure and ground state.", "In our tests on five chlorides and bromides, the gap in r²SCAN with a U was up to 1.5 eV too narrow. We have tested no fluoride, whose gap may be several eV too narrow.", "r²SCAN+U can choose the wrong magnetic order, or give one to a crystal that really has none.", "With a U, an order of the d orbitals can distort a crystal far more than it really does."], "caution": "The crystal's structure or ground state is in some doubt; see the notes after the results.", "structure": {"cell": {"a": 20.147, "b": 7.219, "c": 14.232, "beta": 134.9}, "sites": [["Sr", "2a", 0, 0, 0], ["Sr", "2a", 0.0241, 0, 0.5092], ["Sr", "2a", 0.1953, 0, 0.4101], ["Sr", "2a", 0.2976, 0, 0.9523], ["Sr", "2a", 0.4656, 0, 0.8474], ["Sr", "2a", 0.5122, 0, 0.3787], ["Sr", "2a", 0.6817, 0, 0.8615], ["Sr", "2a", 0.8137, 0, 0.5048], ["Sr", "4b", 0.2507, 0.2494, 0.1849], ["Co", "2a", 0.0678, 0, 0.8367], ["Co", "2a", 0.4283, 0, 0.5232], ["Co", "2a", 0.5835, 0, 0.1992], ["Co", "2a", 0.911, 0, 0.1653], ["Co", "4b", 0.2498, 0.2505, 0.6804], ["F", "2a", 0.0177, 0, 0.1992], ["F", "2a", 0.1372, 0, 0.02], ["F", "2a", 0.1763, 0, 0.2238], ["F", "2a", 0.279, 0, 0.7397], ["F", "2a", 0.3175, 0, 0.1365], ["F", "2a", 0.3644, 0, 0.3434], ["F", "2a", 0.4775, 0, 0.1674], ["F", "2a", 0.4995, 0, 0.7019], ["F", "2a", 0.6323, 0, 0.994], ["F", "2a", 0.6972, 0, 0.2455], ["F", "2a", 0.7216, 0, 0.6204], ["F", "2a", 0.7965, 0, 0.1186], ["F", "2a", 0.8596, 0, 0.3659], ["F", "2a", 0.9914, 0, 0.6549], ["F", "4b", 0.0089, 0.3239, 0.5395], ["F", "4b", 0.0392, 0.3226, 0.0635], ["F", "4b", 0.1344, 0.1922, 0.5163], ["F", "4b", 0.1473, 0.3244, 0.3441], ["F", "4b", 0.1585, 0.1793, 0.8837], ["F", "4b", 0.1996, 0.2625, 0.7482], ["F", "4b", 0.3019, 0.2148, 0.6156], ["F", "4b", 0.3356, 0.1829, 0.4686], ["F", "4b", 0.3472, 0.3206, 0.0243], ["F", "4b", 0.3657, 0.2934, 0.8436], ["F", "4b", 0.4513, 0.316, 0.2974], ["F", "4b", 0.491, 0.3201, 0.8226]], "relaxed_in": "r²SCAN+U (U = 2.3 eV on Co)", "starting_structure": "a calculated one from the Materials Cloud three-dimensional crystals database, as copied in the data set Massive Atomic Diversity"}, "ground_state": {"method": "r²SCAN+U", "program": "dft", "energy_above_hull_meV_per_atom": 11, "magnetic_order": "ferrimagnetic", "kind_of_order_is_decided_in_this_method": false}, "notes_on_the_results": {"notes": ["With an atom moved, the magnetic atoms' orbitals changed their filling, so the response couldn't be followed.", "The remaining notes are on the crystal's structure and ground state.", "The crystal's relaxation began in space group I4/m with 54 atoms in the primitive cell, and didn't keep that symmetry.", "Started from a learned potential's guess instead, DFT relaxes the crystal into another form, with space group P1 and 13.71 Å³ per atom, which is 8 meV per atom lower, and which the energy above the hull doesn't count.", "The magnetic order is undecided, since the lowest states are too close to rank with confidence. Its opposed Co moments are equal, as in an antiferromagnet, and it counts as ferrimagnetic only because no symmetry relates their sites."]}, "run_times": {"this_calculation": ["r²SCAN+U single point with Berry-phase polarisation, 45 runs (54 atoms, 4×4×4 k-mesh, spin-polarised): 88 s to 28 min each on 16 vCPUs, summing to 4.1 h."]}}